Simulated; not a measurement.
{"formula": "Ti2RuIr", "space_group": "Fm-3m", "property": "optical response and colour of a metal", "method": {"name": "r²SCAN", "program": "dft", "known_error": "In our tests on 21 metals, its reflectance near 633 nm missed the measured one by 4 percentage points in the median, but by 19 to 28 in copper, TiN and AuAl₂, and in an earlier test by 38 in VN."}, "notes": ["The spectrum is that of independent particles, without local fields or spin–orbit coupling. The free electrons' damping isn't calculated, but taken as 0.1 eV. The transitions between bands are smeared by 0.1 eV, and their lifetimes, which would smooth peaks and dips, are left out.", "A reflectance is a flat surface's at normal incidence, and the colour is that of its mirror reflection in daylight. They and ε are means over polarisations. The film is free-standing and has that mean ε, and the sunlight is AM1.5G. The sphere is far smaller than the wavelength, and a value for a range is a mean over photon energy.", "These are the figures of the magnetic order that is given, and can change much with that order. The plasma energy and colour can be far off if the moments are false.", "The lowest plasmon is taken as the first energy at which ε₁ rises through zero with an ε₂ under 2, or under 5 if that zero is sharp. The strongest peak of energy loss can lie far higher. Over 8 eV ε₁ often grazes zero, so the plasmon can be many eV wide, and another zero could have counted. Its energy hasn't been tested against measurement."], "caution": "The crystal's structure or ground state is in some doubt; see the notes after the results.", "structure": {"cell": {"a": 6.159}, "sites": [["Ti", "8c", 0.25, 0.25, 0.25], ["Ru", "4a", 0, 0, 0], ["Ir", "4b", 0.5, 0.5, 0.5]], "relaxed_in": "r²SCAN", "starting_structure": "a calculated one from the Materials Project"}, "values": {"unscreened_plasma_energy_of_free_electrons_eV": 4.47, "lowest_plasmon_eV": 11.58, "interband_onset_eV": null, "reflectance_percent": {"450 nm": 56, "550 nm": 53, "633 nm": 54, "650 nm": 53}, "permittivity_at_633_nm": {"ε1": 15, "ε2": 27}, "interband_ε2": {"0.5 eV": 55, "0.75 eV": 26, "1 eV": 20, "1.25 eV": 18, "1.5 eV": 18, "2 eV": 27, "3 eV": 31, "5 eV": 16}, "colour_CIELAB": {"L*": 78, "a*": 2, "b*": -3, "C*": 3}, "sunlight_absorbed_by_an_opaque_piece_percent": 44, "daylight_through_a_10_nm_film_percent": 16, "absorption_of_a_small_sphere_in_water_um2_per_um3": {"400 to 700 nm": 7.3, "700 to 1350 nm": 5.1}, "mean_interband_ε2_from_800_to_2500_nm": 24}, "ground_state": {"method": "r²SCAN", "program": "dft", "energy_above_hull_meV_per_atom": 35, "magnetic_order": "ferromagnetic", "kind_of_order_is_decided_in_this_method": false}, "notes_on_the_results": {"notes": ["The mean ε₁ first rises through zero at 1.10 eV, but with an ε₂ of 20 that is too damped to count as a plasmon. The lowest zero that is sharp, or has little loss, is the plasmon at 11.58 eV.", "Up to 8 eV, the mean ε₂ of the transitions between bands has a local peak of 34 at 2.9 eV. It is already over 1 at 0.3 eV, the lowest energy that is looked at, so no onset is given. A clear window, in which it stays under 1 just above the plasmon, is looked for only where the plasmon lies under 5 eV.", "Between 0.5 and 5 eV, a small sphere of it in water absorbs with its most prominent peak at 1.17 eV, where its cross-section for each volume is 5.8 μm² per μm³ and ε is 3.1 + 19i. By 5 eV that cross-section has risen further, to 33. The sphere's plasmon needs ε₁ near −3.5 and a small ε₂.", "The remaining notes are on the crystal's structure and ground state.", "The magnetic order is undecided, since the lowest states are too close to rank with confidence. DFT often gives a metal weak moments that the real one lacks, so this one's may not be real."]}, "run_times": {"this_property": ["r²SCAN single point with independent-particle optics (4 atoms, 15×15×15 k-mesh, 69 bands, k·p interpolation between the k-points, spin-polarised): 78 s on 4 vCPUs (AMD EPYC)."]}}